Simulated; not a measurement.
{"formula": "RbBa2IO6", "space_group": "R-3", "property": "refractive index and optical absorption", "method": {"name": "r²SCAN by independent particles, moved to HSE06's gap, without excitons, local fields, phonons or spin–orbit coupling", "program": "dft", "known_error": "In our tests on 54 crystals with direct gaps over 1.2 eV, it missed the refractive index measured below the gap by 3% on average, while Abbe numbers were about a quarter too high, and absorption near the edge was often only half the measured."}, "notes": ["If p, d or f levels of I form a band edge, spin–orbit coupling mixes them, which can brighten a weak or forbidden transition, though not one that parity forbids, and can shrink the spread between polarisations.", "The remaining notes are on the crystal's structure and ground state.", "The gap in r²SCAN is typically 20 to 30% too narrow, by our tests."], "caution": "The crystal's structure or ground state is in some doubt; see the notes after the results.", "values": {"refractive_index_at_long_wavelengths": 1.81, "electronic_permittivity": 3.26, "refractive_index_at_589_nm": 1.83, "refractive_index_at_589_nm_by_polarisation": {"across c": 1.83, "along c": 1.82}, "birefringence_at_long_wavelengths": 0.011, "birefringence_at_589_nm": 0.012, "abbe_number": 48, "onset_of_direct_absorption_at_1_per_μm_eV": 5.3, "onset_above_band_gap_eV": 0.65, "onset_of_direct_absorption_at_10_per_μm_eV": 6.16, "direct_absorption_at_589_nm_per_μm": 0, "efficiency_of_an_ideal_solar_cell_0.5_μm_thick_by_direct_absorption_percent": 0.0}, "structure": {"cell": {"a": 6.394, "c": 14.634}, "sites": [["Rb", "3a", 0, 0, 0], ["Ba", "6c", 0, 0, 0.2565], ["I", "3b", 0, 0, 0.5], ["O", "18f", 0.0444, 0.2598, 0.5748]], "relaxed_in": "r²SCAN", "starting_structure": "a calculated one from the Alexandria database"}, "ground_state": {"method": "r²SCAN", "program": "dft", "energy_above_hull_meV_per_atom": 27, "magnetic_order": "none"}, "notes_on_the_results": {"notes": ["Every transition is moved up by 1.15 eV, which makes the least direct gap 5.02 eV, as in HSE06. The band gap in HSE06 is 4.65 eV, and without phonons nothing is absorbed between the two.", "The transition across r²SCAN's least direct gap, at Γ, is forbidden or nearly so: its Kane energy 2|p|²/m is under 0.01 eV. The first transition at that point whose mean Kane energy is 1 eV or more lies 0.72 eV higher.", "Some polarisation reaches 1 per μm at 5.27 eV, and at 5.37 eV all of them do, a spread of 0.09 eV. By axis, it is first reached at 5.27 eV across c and 5.37 eV along c.", "Up to 12 eV, the mean ε₂, smoothed by 0.1 eV, has peaks of 2.1 at 6.5 eV, 4.4 at 9.0 eV and 6.3 at 10.6 eV.", "The onsets share the error of HSE06's gap. In our tests on crystals other than halides to which it gave 4 to 6 eV, HSE06 missed 14 measured band gaps by 0.4 eV on average, nearly always too narrow, and 28 edges of absorption by as much, either way.", "The remaining notes are on the crystal's structure and ground state.", "The crystal lies 27 meV per atom above another structure of this formula, one from our own calculations in space group P2_1/m."]}, "run_times": {"this_property": ["HSE06 single point with band energies (10 atoms, 3×3×3 k-mesh, bands at 5 k-points): 12 s on 16 vCPUs (Intel Xeon 6975P-C).", "r²SCAN single point with independent-particle optics (10 atoms, 98 k-points, 87 bands, k·p interpolation between the k-points): 32 s on 4 vCPUs (Intel Xeon).", "r²SCAN single point with independent-particle optics (10 atoms, 98 k-points, 1 k-point for the optics, 30 empty bands): 8 s on 4 vCPUs (AMD EPYC).", "Together these used 5.9 vCPU-minutes."]}}